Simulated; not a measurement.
{"formula": "GaTaO4", "space_group": "C2/m", "property": "elastic stiffness", "method": {"name": "r²SCAN, from the stresses under strains of about 1% with the atoms relaxed, at 0 K", "program": "dft", "known_error": "In our tests of r²SCAN on semiconductors and insulators without moments, the bulk modulus was typically 6% from the measured one (167 crystals), and the shear modulus 4%, mostly too high (57)."}, "notes": ["The constants are the independent ones, in Voigt's notation, with x along a and y in the plane of a and b.", "The first three moduli are a polycrystal's, as Hill's means of Reuss's and Voigt's bounds, and they give the sound speeds and the Debye temperature. The hydrostatic bulk modulus is a single crystal's, in the limit of zero pressure. The minimum conductivity is Cahill's estimate of what vibrations alone would carry in the same solid fully disordered, at high temperature, and isn't the crystal's.", "An elastically stable crystal can still have unstable vibrations.", "The values leave out spin–orbit coupling.", "The remaining notes are on the crystal's structure and ground state.", "In a wide-gap oxide of Ti, V, Nb, Ta, Mo or W, the gap in r²SCAN is typically 0 to 15% below the measured edge of absorption, by our tests."], "caution": "The crystal's structure or ground state is in some doubt; see the notes after the results.", "values": {"bulk_modulus_GPa": 198, "shear_modulus_GPa": 71.2, "young_modulus_GPa": 191, "poisson_ratio": 0.34, "elastically_stable": true, "elastic_constants_GPa": {"C11": 273, "C12": 151, "C13": 138, "C22": 348, "C23": 119, "C33": 351, "C44": 58.5, "C55": 59.5, "C66": 62.3, "C15": -3.6, "C25": -10.5, "C35": 0.5, "C46": -4.4}, "density_g_per_cm3": 7.01, "hydrostatic_bulk_modulus_GPa": 197, "bulk_modulus_bounds_GPa": [197, 199], "shear_modulus_bounds_GPa": [68.7, 73.7], "universal_anisotropy_index": 0.37, "bulk_over_shear_modulus": 2.78, "young_moduli_along_x_y_z_GPa": [184, 257, 274], "linear_compressibilities_along_x_y_z_per_TPa": [2.09, 1.45, 1.54], "longitudinal_sound_speed_km_per_s": 6.46, "transverse_sound_speed_km_per_s": 3.19, "mean_sound_speed_km_per_s": 3.58, "debye_temperature_K": 460, "minimum_lattice_thermal_conductivity_W_per_m_K": 1.3}, "structure": {"cell": {"a": 12.488, "b": 3.803, "c": 6.599, "beta": 107.87}, "sites": [["Ga", "4i", 0.1964, 0, 0.3129], ["Ta", "4i", 0.1045, 0, 0.7286], ["O", "4i", 0.0548, 0, 0.3678], ["O", "4i", 0.1382, 0, 0.0154], ["O", "4i", 0.2583, 0, 0.6459], ["O", "4i", 0.3632, 0, 0.2989]], "relaxed_in": "r²SCAN", "starting_structure": "a calculated one from the Open Quantum Materials Database"}, "ground_state": {"method": "r²SCAN", "program": "dft", "energy_above_hull_meV_per_atom": 11, "magnetic_order": "none"}, "notes_on_the_results": {"notes": ["The remaining notes are on the crystal's structure and ground state.", "The crystal lies 11 meV per atom above another structure of this formula, one built by analogy with a form of InTaO₄, in space group P2/c."]}, "run_times": {"this_property": ["r²SCAN relaxation in a fixed cell for the elastic constants, 9 runs (12 atoms, 135 k-points): from 8 s (3 steps) to 17 s (5 steps) on 16 vCPUs (AMD EPYC), summing to 1.9 min."]}}